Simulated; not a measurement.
{"formula": "SrLa3Ti4O12", "space_group": "P1", "property": "band gap", "method": {"name": "HSE06, without phonons or spin–orbit coupling", "program": "dft", "known_error": "In our tests on seven magnetic oxides of Ti or V, HSE06's gap was 0.9 to 2.2 eV wider than the measured one."}, "notes": ["Whether the gap is direct is judged in the zone of the magnetic cell, which is twice as large as the crystal's primitive cell and folds its bands.", "HSE06 can hold up moments and open a false gap in a compound that is really a metal, as many with one d electron or a mixed valence are.", "The remaining notes are on the crystal's structure and ground state.", "r²SCAN+U can choose the wrong magnetic order, or give one to a crystal that really has none.", "A U can give moments to a compound with one d electron that really has none, as it does the metal SrVO₃, and VO₂, whose ions really pair.", "With a U, an order of the d orbitals can distort a crystal far more than it really does."], "caution": "The crystal's structure or ground state is in some doubt; see the notes after the results.", "values": {"band_gap_eV": 1.57, "gap_type": "indirect", "least_direct_gap_eV": 1.72, "sizes_of_the_largest_moments_within_atomic_spheres_μB": {"Ti": 0.66}}, "structure": {"cell": {"a": 5.608, "b": 5.622, "c": 7.898, "alpha": 90.18, "beta": 90.48, "gamma": 90.02}, "sites": [["Sr", "1a", 0, 0, 0], ["La", "1a", 0.4329, 0.5018, 0.5006], ["La", "1a", 0.5039, 0.5147, 0.0009], ["La", "1a", 0.9306, 0.0129, 0.4998], ["Ti", "1a", 0.4671, 0.0056, 0.2491], ["Ti", "1a", 0.4674, 0.006, 0.7519], ["Ti", "1a", 0.9681, 0.5077, 0.2485], ["Ti", "1a", 0.9684, 0.5078, 0.7529], ["O", "1a", 0.1733, 0.2248, 0.2917], ["O", "1a", 0.1812, 0.2342, 0.704], ["O", "1a", 0.2519, 0.7126, 0.7866], ["O", "1a", 0.2677, 0.7164, 0.216], ["O", "1a", 0.4649, 0.0842, 0.9939], ["O", "1a", 0.4749, 0.9333, 0.5054], ["O", "1a", 0.674, 0.2901, 0.2894], ["O", "1a", 0.6921, 0.2926, 0.7051], ["O", "1a", 0.751, 0.7743, 0.7833], ["O", "1a", 0.7588, 0.784, 0.2187], ["O", "1a", 0.9558, 0.4417, 0.9918], ["O", "1a", 0.9833, 0.5854, 0.5059]], "relaxed_in": "r²SCAN+U (U = 1.4 eV on Ti)", "starting_structure": "a guess, made by putting other elements into another crystal's structure, and relaxing or resizing it with learned potentials"}, "ground_state": {"method": "r²SCAN+U", "program": "dft", "energy_above_hull_meV_per_atom": 0, "band_gap_eV": 0.92, "magnetic_order": "antiferromagnetic", "kind_of_order_is_decided_in_this_method": false}, "notes_on_the_results": {"notes": ["The remaining notes are on the crystal's structure and ground state.", "The crystal's relaxation began in space group P2 with 20 atoms in the primitive cell, and didn't keep that symmetry.", "Against the structure on which the magnetic orders were first compared, the lowest one's relaxation shifts atoms by up to 0.29 Å."]}, "run_times": {"this_property": ["HSE06 single point with band energies (40 atoms, 16 k-points, bands at 1 k-point, spin-polarised): 2.3 min on 32 vCPUs (AMD EPYC)."]}}